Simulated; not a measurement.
{"formula": "NaRuF5", "space_group": "C2/c", "property": "Bader charges", "method": {"name": "r²SCAN, with Bader's analysis of the density", "program": "our DFT code", "known_error": "In our tests on over 100 crystals, our DFT code's and VASP's mean charges of an element differed by 0.01 e in the median, and by about 0.3 e at most, in perchlorates, where our DFT code's match a calculation with all the electrons."}, "notes": ["Sites are numbered by element in the order of the structure's list, and are given only where an element's atoms differ by 0.05 e or more.", "A Bader charge is not an oxidation state: in a salt it's usually smaller, and in an alloy it also counts how the atoms share the space.", "Our own script averages the atoms' charges, and gives any maximum of the density on a bond between two like atoms of a non-metal or metalloid to those atoms.", "The remaining notes are on the crystal's structure and ground state.", "r²SCAN can choose the wrong magnetic order, or give one to a crystal that really has none."], "caution": "The crystal's structure or ground state is in some doubt; see the notes after the results.", "structure": {"cell": {"a": 9.07, "b": 6.608, "c": 7.535, "beta": 114.58}, "sites": [["Na", "4e", 0, 0.469, 0.25], ["Ru", "4a", 0, 0, 0], ["F", "4e", 0, 0.0928, 0.25], ["F", "8f", 0.0182, 0.2886, 0.9693], ["F", "8f", 0.2245, 0.0252, 0.6189]], "relaxed_in": "r²SCAN", "starting_structure": "a calculated one from the Alexandria database"}, "values": {"mean_charges_e": {"Na": 0.92, "Ru": 2.22, "F": -0.63}, "charges_of_unlike_sites_e": {"F1": -0.62, "F2": -0.67, "F3": -0.6}, "mean_basin_volumes_Å3": {"Na": 8.2, "Ru": 10.9, "F": 16.2}}, "ground_state": {"method": "r²SCAN", "program": "our DFT code", "energy_above_hull_meV_per_atom": 5, "magnetic_order": "antiferromagnetic"}, "notes_on_the_results": {"notes": ["The basins leave out 2% of the cell, where the density is under 0.001 electrons per bohr³.", "The remaining notes are on the crystal's structure and ground state.", "Without a U, the gap in r²SCAN of a compound with moments on an open d shell can be several times too narrow.", "The ground state leaves out spin–orbit coupling, which is strong on Ru, and can change or remove the moments, and with them the order and any gap."]}, "run_times": {"this_property": ["Our DFT code, r²SCAN single point with Bader charges (14 atoms, 192 k-points, spin-polarised): 41 s on 16 vCPUs (Intel Xeon)."]}}